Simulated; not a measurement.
{"formula": "Rh3SiB", "space_group": "P2_1/m", "property": "orbital make-up of the electronic states", "method": {"name": "r²SCAN, with Löwdin's projections of the states", "program": "our DFT code", "known_error": "In our tests on 61 crystals, our DFT code and VASP agreed within 0.05 eV on a centre and 1 point on a share nine times in ten, but another choice of orbitals often changes a share by 10 to 60% of itself, and typically moves a centre by 0.1 eV, or by 0.3 for an early metal's d and 0.7 for a metal's p."}, "notes": ["Our DFT code projects the states on free atoms' orbitals, made orthogonal by Löwdin's method, and our own script averages over energy, so counts and shares are approximate.", "A shell's centre is the mean energy of the middle 80% of its filled states, over all its element's atoms, and its marks are the means around their 10% and 90% points. Its count includes its share of the bonds, so a formally empty shell has one too.", "Energies are from the Fermi level, and states are counted down to −12 eV, or −17 for Si 3p and B 2p. A shell may have gaps between its marks, so its centre is a mean and needn't be a level. Weight in a distant band can pull a mark far out, and the centre too.", "Densities of states are of both spins, and are converged to about 5%, except beside narrow peaks and in dips. Those at the Fermi level are averaged over about 0.1 eV, so beside a steep edge they take in its tail.", "The rest of the states lies in shells that aren't named, such as most elements' outer s, or in no orbital, as between the atoms. Most metals' empty p shells aren't projected on, so their neighbours' counts and shares take in part of that weight."], "structure": {"cell": {"a": 5.793, "b": 3.729, "c": 6.013, "beta": 112.29}, "sites": [["Rh", "2e", 0.0539, 0.25, 0.2345], ["Rh", "2e", 0.3147, 0.25, 0.9222], ["Rh", "2e", 0.6529, 0.25, 0.421], ["Si", "2e", 0.6775, 0.25, 0.8235], ["B", "2e", 0.0473, 0.25, 0.582]], "relaxed_in": "r²SCAN", "starting_structure": "a calculated one from the Alexandria database"}, "values": {"filled_shells": {"Rh 4d": {"electrons_per_atom": 8.3, "centre_eV": -3.06, "lower_mark_eV": -6.0, "upper_mark_eV": -0.8}, "Si 3p": {"electrons_per_atom": 2.6, "centre_eV": -4.5, "lower_mark_eV": -6.6, "upper_mark_eV": -1.5}, "B 2p": {"electrons_per_atom": 2.3, "centre_eV": -5.2, "lower_mark_eV": -9.0, "upper_mark_eV": -1.8}}, "states_at_the_fermi_level_per_eV_per_atom": 0.51, "mean_states_per_eV_per_atom_in_ranges_from_the_fermi_level": {"−1.5 to 0 eV": 0.79, "−0.3 to 0 eV": 0.59, "0 to 0.3 eV": 0.47, "0 to 1.5 eV": 0.29}, "shares_at_the_fermi_level_percent": {"Rh 4d": 83, "Si 3p": 8, "B 2p": 4, "the rest": 6}, "states_at_the_fermi_level_per_eV_per_atom_of_its_element": {"Rh 4d": 0.71, "Si 3p": 0.19, "B 2p": 0.11}}, "ground_state": {"method": "r²SCAN", "program": "our DFT code", "energy_above_hull_meV_per_atom": 64, "magnetic_order": "none"}, "notes_on_the_results": {"notes": ["Within 1.5 eV of the Fermi level the density of states, per eV and atom and averaged over about 0.1 eV, is highest (1.24) at the lower end of that range. Within 1.5 eV of the Fermi level it is lowest (0.15) at +1.20 eV."]}, "run_times": {"this_property": ["Our DFT code, r²SCAN single point with density of states (10 atoms, 490 k-points, 2,592-point k-mesh for the density of states): 28 s on 16 vCPUs (AMD EPYC)."]}}